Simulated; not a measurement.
{"formula": "HfB2", "space_group": "P6/mmm", "property": "relaxed structure and ground state", "method": {"name": "r²SCAN-L", "program": "VASP 6.6.1", "in_general": "The crystal is relaxed with density functional theory in VASP, a plane-wave PAW code, using r²SCAN-L, a meta-GGA functional that takes the density's Laplacian in place of the orbitals' kinetic energy, with spin. DFT starts from a learned potential's guess (PET-MAD or PET-OMat) where that lies near the starting structure, and from the starting structure too where the guess goes far. A few collinear magnetic orders are tried wherever a moment survives, and the relaxation keeps the starting symmetry unless such an order lowers it. All this is at 0 K, for perfectly ordered crystals, without zero-point energy, spin–orbit coupling, a Hubbard U or long-range dispersion forces. VASP gives the energies, forces and stresses, and our own optimiser moves the atoms and the cell, with the stress corrected for the finite cutoff. With moments it converges badly in VASP at these settings. In our tests on 16 small magnets a tenth of its runs failed, and only four crystals had a result after four or more hours on 16 CPUs. Four elements that it doesn't take here converged in it to energies that seem too low by over 0.1 eV per atom, and a compound could do the same.", "caveats": ["In our tests this functional took one or more elements, which it isn't run on, to energies that seem too low by over 0.1 eV per atom. A compound could do the same."]}, "values": {"volume_Å3_per_atom": 9.95, "density_g_per_cm3": 11.13, "formation_energy_eV_per_atom": -0.977, "band_gap_eV": 0.0, "magnetic_order": "none"}, "structure": {"cell": {"a": 3.136, "c": 3.504}, "sites": [["Hf", "1a", 0, 0, 0], ["B", "2d", "1/3", "2/3", 0.5]], "relaxed_in": "r²SCAN-L", "starting_structure": "a measured one from the Crystallography Open Database", "before_relaxation": {"space_group": "P6/mmm", "cell": {"a": 3.14, "c": 3.48}, "sites": [["Hf", "1a", 0, 0, 0], ["B", "2d", "1/3", "2/3", 0.5]]}}, "measured": ["Measured at an unlisted temperature: a = 3.140 Å and c = 3.480 Å (Holleck, Journal of Nuclear Materials, 1967; COD 1510711). The relaxed volume is 0.4% larger."], "notes_on_the_results": {"notes": ["Relaxed HfB₂: space group P6/mmm, 3 atoms in the primitive cell, 9.95 Å³ per atom, 11.13 g/cm³", "Neighbours: Hf has 12 B at 2.52 Å and 8 Hf (6 at 3.14 and 2 at 3.50 Å). B has 3 B at 1.81 Å and 6 Hf at 2.52 Å.", "Formation energy: −0.977 eV per atom, from hcp Hf (space group P6_3/mmc) and α-rhombohedral B (space group R-3m).", "Magnetism: no moments. No lower state came from starting with parallel spins.", "Band gap (r²SCAN-L): none, so it is a metal. Its electrons could fill whole bands, but these overlap the next by at least 1.48 eV. The density of states at the Fermi level, averaged over about 0.1 eV, is 0.09 per eV per atom."]}, "run_times": {"this_calculation": ["VASP, r²SCAN-L single point, 3 runs (3 atoms, light settings): from 22 s (900 k-points) to 70 s (6×6×6 k-mesh, spin-polarised) on 4 vCPUs, summing to 2.0 min.", "The learned potential PET-OMat, finite-difference Hessian to precondition DFT's relaxation, 2 runs (3 atoms): 8 to 11 s each on 4 vCPUs.", "VASP, r²SCAN-L relaxation (3 atoms, 900 k-points, 3 steps): 1.9 min on 4 vCPUs (AMD EPYC).", "VASP, r²SCAN-L relaxation (3 atoms, 4,335 k-points, 3 steps): 1.9 min on 16 vCPUs (AMD EPYC).", "VASP, r²SCAN-L single point with band energies (3 atoms, 1,617 k-points, bands at 288 k-points): 50 s on 4 vCPUs (Intel Xeon).", "Together these used 51 vCPU-minutes."]}}